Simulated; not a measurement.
{"formula": "Rh2FeSn", "space_group": "I4/mmm", "property": "relaxed structure and ground state", "method": {"name": "vdW-DF3-opt2", "program": "VASP 6.6.1", "in_general": "The crystal is relaxed with density functional theory in VASP, a plane-wave PAW code, using vdW-DF3-opt2, a nonlocal van der Waals functional, with spin. DFT starts from a learned potential's guess (PET-MAD or PET-OMat) where that lies near the starting structure, and from the starting structure too where the guess goes far. A few collinear magnetic orders are tried wherever a moment survives, and the relaxation keeps the starting symmetry unless such an order lowers it. All this is at 0 K, for perfectly ordered crystals, without zero-point energy, spin–orbit coupling or a Hubbard U. VASP gives the energies, forces and stresses, and our own optimiser moves the atoms and the cell, with the stress corrected for the finite cutoff.", "caveats": ["This functional's exchange is a GGA's, which makes a magnetic insulator's gap far too narrow, or closes it. In our test rev-vdW-DF2 gave NiCl₂ 1.0 eV, where HSE06 gave 4.2."]}, "notes": ["This functional's exchange is a GGA's, which makes a magnetic insulator's gap far too narrow, or closes it. In our test rev-vdW-DF2 gave NiCl₂ 1.0 eV, where HSE06 gave 4.2."], "structure": {"cell": {"a": 4.111, "c": 7.051}, "sites": [["Rh", "4d", 0, 0.5, 0.25], ["Fe", "2a", 0, 0, 0], ["Sn", "2b", 0, 0, 0.5]], "relaxed_in": "vdW-DF3-opt2", "starting_structure": "a calculated one from the Materials Project", "before_relaxation": {"space_group": "I4/mmm", "cell": {"a": 4.131, "c": 7.022}, "sites": [["Rh", "4d", 0, 0.5, 0.25], ["Fe", "2a", 0, 0, 0], ["Sn", "2b", 0, 0, 0.5]]}}, "values": {"volume_Å3_per_atom": 14.89, "density_g_per_cm3": 10.6, "formation_energy_eV_per_atom": -0.263, "band_gap_eV": 0.0, "magnetic_order": "ferromagnetic", "net_spin_moment_μB_per_formula_unit": 3.84, "largest_atomic_spin_moment_μB": 3.09}, "notes_on_the_results": {"notes": ["Relaxed Rh₂FeSn: space group I4/mmm, 4 atoms in the primitive cell, 14.89 Å³ per atom, 10.60 g/cm³", "Neighbours: Rh has 4 Fe at 2.71 Å, 4 Sn at 2.71 Å and 4 Rh at 2.91 Å [cuboctahedron]. Fe has 8 Rh at 2.71 Å and 4 Sn at 2.91 Å [cuboctahedron]. Sn has 8 Rh at 2.71 Å and 4 Fe at 2.91 Å [cuboctahedron].", "Formation energy: −0.263 eV per atom, from fcc Rh (space group Fm-3m), ferromagnetic bcc Fe (space group Im-3m) and white Sn (space group I4_1/amd; vdW-DF3-opt2 puts this form 13 meV per atom lower than grey Sn).", "Magnetism: ferromagnetic, with a net moment of 3.84 μB per formula unit (μ₀M = 0.750 T). The moments within atomic spheres, whose radii are about 0.4 of each atom's shortest bond and so grow with it, are Rh 0.38, Fe 3.09 μB.", "This is the lowest state found from ten collinear starts. On the structure relaxed from parallel spins, rougher runs with fewer k-points give the states these energies in meV per Fe, by the share of Fe–Fe pairs that are opposed: parallel, 0; half at 4.11 Å, 1/4 at 4.56 Å and none at 7.03 Å, +52; none at 4.11 Å, half at 4.56 Å and all at 7.03 Å, +55; all at 4.11 Å, half at 4.56 Å and all at 7.03 Å, +60. With each relaxed and with the full k-points, the best other state of short period (all at 4.11 Å, half at 4.56 Å and none at 7.03 Å) lies 85 meV per Fe higher. An order that turns over less often, as with two layers up and two down, or unevenly, as with one spin in four, lies closer to parallel spins, at +52 meV per Fe in the rougher runs, but isn't counted as the best other state. At least one more order whose period is longer than the shortest in its direction lies closer too, and isn't counted either. The list leaves out further states, from +72 up.", "Band gap (vdW-DF3-opt2): none, so it is a metal. The density of states at the Fermi level, averaged over about 0.1 eV, is 0.72 per eV per atom. Its spin polarisation is 57%, in favour of the minority spin."]}, "run_times": {"this_calculation": ["VASP, vdW-DF3-opt2 single point, 11 runs: from 34 s (4 atoms, 75 k-points, spin-polarised, light settings) to 25 min (8 atoms, 392 k-points, spin-polarised) on 16 vCPUs, summing to 61 min.", "VASP, vdW-DF3-opt2 single point, 4 runs (16 atoms, spin-polarised, light settings): from 4.3 min to 7.5 min (both of those: 128 k-points) on 32 vCPUs (AMD EPYC), summing to 23 min.", "The learned potential PET-OMat, finite-difference Hessian to precondition DFT's relaxation, 3 runs: from 10 s (8 atoms) to 12 s (4 atoms) on 4 vCPUs (AMD EPYC), summing to 33 s.", "VASP, vdW-DF3-opt2 relaxation, 4 runs (spin-polarised, 3 steps): from 2.6 min (4 atoms, 7×7×7 k-mesh) to 29 min (8 atoms, 192 k-points) on 16 vCPUs, summing to 47 min.", "VASP, vdW-DF3-opt2 single point with band energies (4 atoms, 2,025 k-points, bands at 199 k-points, spin-polarised): 4.0 min on 16 vCPUs (AMD EPYC).", "Together these used 42 vCPU-hours."]}}